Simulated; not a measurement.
{"formula": "NbMn2Pt9", "space_group": "P4/mmm", "property": "magnetic moments under pressure", "method": {"name": "r²SCAN, from cells of slightly less and more volume with the shape and atoms relaxed, at 0 K", "program": "dft", "known_error": "In our tests of r²SCAN on three strongly magnetic metals, the net moment's fall with pressure was within 12% of the measured one in two of them, but three times too small in YFe₂, and in 29 crystals whose d ln m/d ln V was 1 or more, another meta-GGA found no magnetic order in half, and typically differed by a factor of two in the rest."}, "notes": ["The values leave out spin–orbit coupling.", "The remaining notes are on the crystal's structure and ground state.", "r²SCAN can give a metal moments that are too large, or that the real one lacks, and can choose the wrong order."], "caution": "The crystal's structure or ground state is in some doubt; see the notes after the results.", "values": {"log_moment_slope_with_log_volume": 0.38, "hydrostatic_bulk_modulus_GPa": 238}, "structure": {"cell": {"a": 3.936, "c": 11.796}, "sites": [["Nb", "1a", 0, 0, 0], ["Mn", "2g", 0, 0, 0.3384], ["Pt", "1c", 0.5, 0.5, 0], ["Pt", "2e", 0, 0.5, 0.5], ["Pt", "2h", 0.5, 0.5, 0.333], ["Pt", "4i", 0, 0.5, 0.1654]], "relaxed_in": "r²SCAN", "starting_structure": "a calculated one from the Alexandria database"}, "ground_state": {"method": "r²SCAN", "program": "dft", "energy_above_hull_meV_per_atom": 7, "magnetic_order": "ferromagnetic", "kind_of_order_is_decided_in_this_method": false}, "notes_on_the_results": {"notes": ["With 2% less and more volume (steps of 0.02 in ln V), and the shape and atoms relaxed, in the same magnetic order, the pressure changes by +5.02 and −4.51 GPa, which is a bulk modulus of 238 GPa. Each 1% of volume changes a by 0.33% and c by 0.34%.", "The integral of the spin density's size, which is 0.88 μB per atom, changes by −0.75% when squeezed and by +0.77% when stretched, so d ln m/d ln V is 0.38. The net moment changes by −0.060 and +0.063 μB per formula unit.", "The remaining notes are on the crystal's structure and ground state.", "The magnetic order is undecided, since the lowest states are too close to rank with confidence."]}, "run_times": {"this_property": ["r²SCAN relaxation in a fixed cell, 7 runs (12 atoms, 486 k-points, spin-polarised): from 18 s (1 step) to 70 s (4 steps) on 16 vCPUs (Intel Xeon), summing to 4.6 min."]}}